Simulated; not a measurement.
{"formula": "Y6CdSi2S14", "space_group": "P3", "property": "spin–orbit splittings at the band edges", "method": {"name": "r²SCAN with spin–orbit coupling", "program": "dft", "known_error": "In our tests on 11 semiconductors with no atom heavier than tellurium, r²SCAN's split-off energies were typically 5% under the measured ones (in Carrier and Wei, arXiv:cond-mat/0403409), while its gaps are usually too narrow, and its spin splittings have had only one test against measurement (Sakano et al., arXiv:1205.3005)."}, "notes": ["The bands, and so the gap, were made self-consistent with spin–orbit coupling, with no atom moved.", "The remaining notes are on the crystal's structure and ground state.", "The gap in r²SCAN is typically 20 to 30% too narrow, by our tests."], "values": {"r²SCAN_gap_without_the_coupling_eV": 2.37, "r²SCAN_gap_with_the_coupling_eV": 2.37, "valence_top_at": "M", "conduction_bottom_at": "K", "valence_spin_splitting_meV": 0, "valence_spin_splitting_coefficient_α_eV_Å": "under 0.05", "conduction_spin_splitting_meV": 0}, "structure": {"cell": {"a": 9.933, "c": 5.661}, "sites": [["Y", "3d", 0.1288, 0.3591, 0], ["Y", "3d", 0.3587, 0.23, 0.4947], ["Cd", "1a", 0, 0, 0.7685], ["Si", "1b", "1/3", "2/3", 0.4118], ["Si", "1c", "2/3", "1/3", 0.9045], ["S", "1b", "1/3", "2/3", 0.7819], ["S", "1c", "2/3", "1/3", 0.2754], ["S", "3d", 0.0954, 0.2593, 0.5288], ["S", "3d", 0.1084, 0.5855, 0.2614], ["S", "3d", 0.2585, 0.1653, 0.0225], ["S", "3d", 0.5226, 0.1081, 0.7561]], "relaxed_in": "r²SCAN", "starting_structure": "a guess, made by putting other elements into another crystal's structure, and relaxing or resizing it with learned potentials"}, "ground_state": {"method": "r²SCAN", "program": "dft", "energy_above_hull_meV_per_atom": 10, "magnetic_order": "none"}, "notes_on_the_results": {"notes": ["Without the coupling, neither edge is a threefold level that lies clear of the other bands, so no split-off energy is given.", "Spins at the valence edge: the band's two branches lie within 1 meV of each other. Near M they have no splitting that is linear in k, or one with a coefficient under 0.05 eV Å. The fit gives about 0.027, which is too small to be resolved here.", "Spins at the conduction edge: the band's two branches lie within 1 meV of each other. The edge is a valley away from the k-points at which time reversal makes them meet, so it has no linear coefficient."]}, "run_times": {"this_property": ["r²SCAN+SOC single point with band energies (23 atoms, 24 k-points, with a search for the band edges over many further k-points): 2.0 min on 16 vCPUs (Intel Xeon)."]}}